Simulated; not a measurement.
{"material": "monolayer h-BN on Zr(10-10)", "family": "monolayer boron nitride on conductors", "design": {"channel": "h-BN", "contact": "Zr", "face": "(10-10)"}, "system": "monolayer h-BN on Zr(10-10)", "channel": "h-BN", "contact": "Zr", "contact_structure": "hcp", "contact_face": "(10-10)", "method": "One unstrained sheet on a slab of the contact, relaxed in r²SCAN+rVV10 by our DFT code, with 0.1 eV of Gaussian smearing, from a structure that the learned potential PET-MAD had chosen and relaxed. The free sheet's HSE06 band edges, with spin–orbit shifts from r²SCAN in VASP, are placed by the electrostatic potential at the sheet's innermost atoms. The values are the cells' weighted mean.", "check_against_measurements": {"summary": "Against published spectra on nine clean conductors (graphite, and faces of Cu, Ni, Pt, Ir, Rh and Ru, such as those of Fernandez et al.), the hole barriers were all too low, by 0.49 eV on average. The change from one contact to another was 0.40 eV off (root mean square), against 0.93 for predicting no change, or 0.39 against 0.52 without Ni. Rh counts at the upper of its two bands, and Ru at an upper band that was read by eye from a figure of Brugger et al. (2008). With the value that they state, the change is 1.14 eV off, against 1.44. A tenth measured contact gave no result. The other properties, the metallic compounds and the layered conductors but graphite weren't compared. These figures are from single relaxations, with no second start close to the contact.", "properties": {"hole barrier": {"bar": "missed, with an error in a change of 1.14 eV if Ru counts at its source's own value, against a bar of 0.40 and 1.44 for predicting no change, though the least resolved change rests on the 0.40 eV that its upper band gives", "least_change_taken_as_resolved": "0.4 eV"}}}, "known_limit": "A grown sheet's large moiré, with its tightly and loosely bound regions, isn't represented. Free h-BN's calculated conduction edge lies at Γ and near the vacuum level, so it is probably a diffuse state outside the sheet, which a contact would move. It was shifted rigidly all the same. The barrier to the sheet's own band at K is about 0.5 eV higher.", "limits": "This is an ideal, clean and static contact to an undoped sheet, unlike a metal that is evaporated straight onto one. The free sheet's edges are moved rigidly, which leaves out the contact's screening of the gap and the mixing of their states. Barriers read from transistors can be far lower. Only pure Fe, Co and Ni have spin, and no charge density wave is looked for, though a contact's free top layer can relax into one. The sheet can shift one thin slab's work function by up to about 0.3 eV.", "caution": "Some of these results are doubtful; see the notes after them.", "definitions": "The electron barrier is the sheet's conduction edge less the Fermi level, and the hole barrier the Fermi level less its valence edge. The spacing is between the two facing planes of atoms. The work of separation parts the two without letting either relax.", "free_sheet": {"structure": "honeycomb", "lattice_A": [2.499, 2.499], "ionisation_energy_eV": 6.576, "electron_affinity_eV": 0.955}, "values": {"electron_barrier_eV": 1.67, "hole_barrier_eV": 3.951, "work_function_of_slab_underside_eV": 3.724, "vacuum_level_change_on_adding_sheet_eV": -0.763, "rigid_work_of_separation_J_per_m2": 1.077, "spacing_between_outer_planes_A": 2.431}, "cells": [{"contact_thickness": "6 planes", "contact_strains": [0.0041, -0.027], "area_A2": 64.92, "weight": 0.5, "values": {"electron_barrier_eV": 1.67, "hole_barrier_eV": 3.951, "work_function_of_slab_underside_eV": 3.71, "vacuum_level_change_on_adding_sheet_eV": -0.751, "rigid_work_of_separation_J_per_m2": 1.081, "spacing_between_outer_planes_A": 2.427}, "largest_force_eV_per_A": 0.028, "structure_from_learned_potential": {"cell_A": [[-4.999, 0.0, 0.0], [0.0, -12.987, 0.0], [0.0, 0.0, 24.308]], "symbols": ["B", "N", "B", "N", "B", "N", "B", "N", "B", "N", "B", "N", "B", "N", "B", "N", "B", "N", "B", "N", "B", "N", "B", "N", "Zr", "Zr", "Zr", "Zr", "Zr", "Zr", "Zr", "Zr", "Zr", "Zr", "Zr", "Zr", "Zr", "Zr", "Zr", "Zr", "Zr", "Zr", "Zr", "Zr", "Zr", "Zr", "Zr", "Zr"], "positions_A": [[-7.432, -19.524, 17.308], [-7.431, -18.085, 17.288], [-4.931, -19.527, 17.308], [-4.931, -18.083, 17.298], [-6.185, -17.364, 17.295], [-6.182, -15.919, 17.281], [-7.431, -15.196, 17.276], [-7.43, -13.756, 17.256], [-3.678, -17.364, 17.296], [-3.681, -15.919, 17.284], [-4.931, -15.198, 17.277], [-4.93, -13.753, 17.258], [-6.185, -13.034, 17.276], [-6.182, -11.59, 17.292], [-7.431, -10.867, 17.291], [-7.43, -9.427, 17.283], [-3.677, -13.034, 17.275], [-3.68, -11.591, 17.292], [-4.931, -10.87, 17.289], [-4.931, -9.425, 17.267], [-6.184, -8.704, 17.289], [-6.182, -7.26, 17.302], [-3.678, -8.704, 17.29], [-3.68, -7.261, 17.308], [0.014, 0.001, 13.303], [0.022, -3.24, 13.285], [0.03, -6.503, 13.28], [0.026, -9.731, 13.318], [-2.485, -11.359, 12.422], [-2.488, -1.616, 12.428], [-2.482, -4.874, 12.427], [-2.481, -8.126, 12.421], [0.0, -11.364, 10.565], [0.0, -1.623, 10.565], [0.0, -4.87, 10.565], [0.0, -8.117, 10.565], [-2.499, -9.74, 9.72], [-2.499, 0.0, 9.72], [-2.499, -3.247, 9.72], [-2.499, -6.494, 9.72], [0.0, -9.74, 7.842], [0.0, 0.0, 7.842], [0.0, -3.247, 7.842], [0.0, -6.494, 7.842], [-2.499, -8.117, 7.0], [-2.499, -11.364, 7.0], [-2.499, -1.623, 7.0], [-2.499, -4.87, 7.0]]}, "structure_after_dft": {"cell_A": [[-4.999, 0.0, 0.0], [0.0, -12.987, 0.0], [0.0, 0.0, 24.308]], "symbols": ["B", "N", "B", "N", "B", "N", "B", "N", "B", "N", "B", "N", "B", "N", "B", "N", "B", "N", "B", "N", "B", "N", "B", "N", "Zr", "Zr", "Zr", "Zr", "Zr", "Zr", "Zr", "Zr", "Zr", "Zr", "Zr", "Zr", "Zr", "Zr", "Zr", "Zr", "Zr", "Zr", "Zr", "Zr", "Zr", "Zr", "Zr", "Zr"], "positions_A": [[-7.492, -18.978, 16.5], [-7.492, -17.561, 16.774], [-4.992, -18.981, 16.609], [-4.992, -17.531, 16.645], [-6.26, -16.82, 16.707], [-6.242, -15.388, 16.612], [-7.492, -14.656, 16.656], [-7.491, -13.217, 16.828], [-3.724, -16.82, 16.706], [-3.742, -15.388, 16.612], [-4.992, -14.621, 16.396], [-4.992, -13.162, 16.619], [-6.255, -12.466, 16.803], [-6.25, -11.027, 16.874], [-7.492, -10.292, 16.725], [-7.492, -8.896, 16.399], [-3.729, -12.466, 16.804], [-3.735, -11.027, 16.88], [-4.992, -10.315, 16.811], [-4.993, -8.926, 16.473], [-6.238, -8.177, 16.179], [-6.227, -6.707, 16.42], [-3.748, -8.178, 16.194], [-3.757, -6.708, 16.421], [-0.004, -0.105, 14.094], [-0.003, -3.117, 14.321], [-0.009, -6.573, 14.148], [-0.005, -9.649, 14.171], [-2.502, -11.363, 12.956], [-2.503, -1.671, 13.027], [-2.5, -4.903, 12.984], [-2.502, -8.206, 13.387], [0.0, -11.364, 11.398], [0.0, -1.623, 11.398], [0.0, -4.87, 11.398], [0.0, -8.117, 11.398], [-2.499, -9.74, 10.293], [-2.499, 0.0, 10.293], [-2.499, -3.247, 10.293], [-2.499, -6.494, 10.293], [0.0, -9.74, 8.555], [0.0, 0.0, 8.555], [0.0, -3.247, 8.555], [0.0, -6.494, 8.555], [-2.499, -8.117, 7.574], [-2.499, -11.364, 7.574], [-2.499, -1.623, 7.574], [-2.499, -4.87, 7.574]]}}, {"contact_thickness": "8 planes", "contact_strains": [0.0041, -0.027], "area_A2": 64.92, "weight": 0.5, "values": {"electron_barrier_eV": 1.67, "hole_barrier_eV": 3.951, "work_function_of_slab_underside_eV": 3.738, "vacuum_level_change_on_adding_sheet_eV": -0.774, "rigid_work_of_separation_J_per_m2": 1.074, "spacing_between_outer_planes_A": 2.436}, "largest_force_eV_per_A": 0.022, "structure_from_learned_potential": {"cell_A": [[-4.999, 0.0, 0.0], [0.0, -12.987, 0.0], [0.0, 0.0, 27.235]], "symbols": ["B", "N", "B", "N", "B", "N", "B", "N", "B", "N", "B", "N", "B", "N", "B", "N", "B", "N", "B", "N", "B", "N", "B", "N", "Zr", "Zr", "Zr", "Zr", "Zr", "Zr", "Zr", "Zr", "Zr", "Zr", "Zr", "Zr", "Zr", "Zr", "Zr", "Zr", "Zr", "Zr", "Zr", "Zr", "Zr", "Zr", "Zr", "Zr", "Zr", "Zr", "Zr", "Zr", "Zr", "Zr", "Zr", "Zr"], "positions_A": [[-7.447, -19.514, 20.235], [-7.447, -18.075, 20.214], [-4.948, -19.517, 20.235], [-4.947, -18.073, 20.227], [-6.201, -17.354, 20.224], [-6.198, -15.909, 20.21], [-7.447, -15.186, 20.204], [-7.446, -13.746, 20.184], [-3.694, -17.354, 20.224], [-3.696, -15.909, 20.211], [-4.947, -15.188, 20.205], [-4.947, -13.743, 20.188], [-6.201, -13.024, 20.205], [-6.198, -11.58, 20.221], [-7.447, -10.858, 20.216], [-7.446, -9.417, 20.205], [-3.693, -13.024, 20.205], [-3.696, -11.58, 20.22], [-4.947, -10.859, 20.215], [-4.947, -9.414, 20.19], [-6.201, -8.694, 20.213], [-6.198, -7.25, 20.231], [-3.694, -8.694, 20.214], [-3.696, -7.25, 20.232], [0.027, -0.004, 16.256], [0.031, -3.236, 16.233], [0.036, -6.502, 16.228], [0.032, -9.727, 16.272], [-2.48, -11.357, 15.338], [-2.481, -1.614, 15.343], [-2.479, -4.872, 15.339], [-2.478, -8.126, 15.333], [0.0, -11.364, 13.495], [0.0, -1.623, 13.495], [0.0, -4.87, 13.495], [0.0, -8.117, 13.495], [-2.499, -9.74, 12.568], [-2.499, 0.0, 12.568], [-2.499, -3.247, 12.568], [-2.499, -6.494, 12.568], [0.0, -9.74, 10.692], [0.0, 0.0, 10.692], [0.0, -3.247, 10.692], [0.0, -6.494, 10.692], [-2.499, -8.117, 9.766], [-2.499, -11.364, 9.766], [-2.499, -1.623, 9.766], [-2.499, -4.87, 9.766], [0.0, -8.117, 7.919], [0.0, -11.364, 7.919], [0.0, -1.623, 7.919], [0.0, -4.87, 7.919], [-2.499, -6.494, 7.0], [-2.499, -9.74, 7.0], [-2.499, 0.0, 7.0], [-2.499, -3.247, 7.0]]}, "structure_after_dft": {"cell_A": [[-4.999, 0.0, 0.0], [0.0, -12.987, 0.0], [0.0, 0.0, 27.235]], "symbols": ["B", "N", "B", "N", "B", "N", "B", "N", "B", "N", "B", "N", "B", "N", "B", "N", "B", "N", "B", "N", "B", "N", "B", "N", "Zr", "Zr", "Zr", "Zr", "Zr", "Zr", "Zr", "Zr", "Zr", "Zr", "Zr", "Zr", "Zr", "Zr", "Zr", "Zr", "Zr", "Zr", "Zr", "Zr", "Zr", "Zr", "Zr", "Zr", "Zr", "Zr", "Zr", "Zr", "Zr", "Zr", "Zr", "Zr"], "positions_A": [[-7.492, -18.966, 19.308], [-7.493, -17.55, 19.586], [-4.993, -18.968, 19.409], [-4.993, -17.518, 19.458], [-6.261, -16.808, 19.524], [-6.243, -15.375, 19.436], [-7.492, -14.642, 19.482], [-7.492, -13.202, 19.647], [-3.725, -16.808, 19.522], [-3.742, -15.374, 19.436], [-4.992, -14.607, 19.218], [-4.993, -13.148, 19.432], [-6.256, -12.45, 19.618], [-6.251, -11.012, 19.69], [-7.493, -10.276, 19.541], [-7.493, -8.882, 19.209], [-3.73, -12.45, 19.617], [-3.735, -11.012, 19.691], [-4.993, -10.302, 19.611], [-4.993, -8.914, 19.264], [-6.239, -8.165, 18.985], [-6.228, -6.694, 19.218], [-3.747, -8.165, 18.986], [-3.758, -6.694, 19.218], [-0.001, -0.107, 16.903], [-0.004, -3.11, 17.142], [0.001, -6.566, 16.939], [0.002, -9.629, 16.957], [-2.5, -11.367, 15.792], [-2.502, -1.668, 15.865], [-2.5, -4.881, 15.832], [-2.498, -8.188, 16.148], [0.0, -11.364, 14.156], [0.0, -1.623, 14.156], [0.0, -4.87, 14.156], [0.0, -8.117, 14.156], [-2.499, -9.74, 13.127], [-2.499, 0.0, 13.127], [-2.499, -3.247, 13.127], [-2.499, -6.494, 13.127], [0.0, -9.74, 11.343], [0.0, 0.0, 11.343], [0.0, -3.247, 11.343], [0.0, -6.494, 11.343], [-2.499, -8.117, 10.32], [-2.499, -11.364, 10.32], [-2.499, -1.623, 10.32], [-2.499, -4.87, 10.32], [0.0, -8.117, 8.508], [0.0, -11.364, 8.508], [0.0, -1.623, 8.508], [0.0, -4.87, 8.508], [-2.499, -6.494, 7.566], [-2.499, -9.74, 7.566], [-2.499, 0.0, 7.566], [-2.499, -3.247, 7.566]]}}], "notes_on_the_results": {"notes": ["in the first cell, the atoms of the sheet's lowest plane lie from 2.00 to 2.70 Å over the contact's top plane, and the barriers are means over places that differ by up to 0.24 eV", "in the second cell, the atoms of the sheet's lowest plane lie from 2.00 to 2.71 Å over the contact's top plane, and the barriers are means over places that differ by up to 0.29 eV", "the sheet is chemically bound, by over 1 J/m², so mixed states may lie in its gap, and the barriers only say where the free sheet's edges would lie"]}, "run_times": ["starting structure from the learned potential PET-MAD, 2 runs (48 to 56 atoms): 34 to 36 s each on 16 vCPUs (AMD EPYC).", "r²SCAN+rVV10 relaxation in our DFT code, 4 runs (48 to 56 atoms): 405 to 853 s each on 16 vCPUs (AMD EPYC, Intel Xeon).", "r²SCAN+rVV10 single point in our DFT code, 2 runs (48 to 56 atoms): 58 to 92 s each on 16 vCPUs (AMD EPYC, Intel Xeon).", "r²SCAN+rVV10 single points on the whole and its two parts in our DFT code, 2 runs (48 to 56 atoms): 92 to 134 s each on 16 vCPUs (AMD EPYC)."]}